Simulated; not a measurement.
{"formula": "Ba2YCu5S6", "space_group": "C2/m", "property": "refractive index and optical absorption", "method": {"name": "r²SCAN by independent particles, moved to HSE06's gap, without excitons, local fields, phonons or spin–orbit coupling", "program": "dft", "known_error": "In our tests on 54 crystals with direct gaps over 1.2 eV, it missed the refractive index measured below the gap by 3% on average, while Abbe numbers were about a quarter too high, and absorption near the edge was often only half the measured."}, "notes": ["The onsets share the error of HSE06's gap. In our tests on 80 compounds of Cu or Ag, HSE06 missed the measured gap by 0.35 eV on average, and was usually too narrow.", "Coordinates of k are in the reciprocal axes of the conventional cell.", "The remaining notes are on the crystal's structure and ground state.", "r²SCAN puts Cu's and Ag's filled d levels too high, so such a compound's gap is typically 0.6 to 1.1 eV too narrow, and can close."], "caution": "Some of these results are doubtful; see the notes after them.", "values": {"refractive_index_at_long_wavelengths": 2.59, "electronic_permittivity": 6.72, "refractive_index_at_589_nm": 2.83, "refractive_index_at_589_nm_by_polarisation": {"at 18° from a": 2.76, "at 20° from c": 2.85, "along b": 2.86}, "birefringence_at_long_wavelengths": 0.093, "birefringence_at_589_nm": 0.098, "abbe_number": null, "onset_of_direct_absorption_at_1_per_μm_eV": 2.42, "onset_above_band_gap_eV": 0.59, "onset_of_direct_absorption_at_10_per_μm_eV": 3.06, "direct_absorption_at_589_nm_per_μm": 0.083, "efficiency_of_an_ideal_solar_cell_0.5_μm_thick_by_direct_absorption_percent": 11.4}, "structure": {"cell": {"a": 13.781, "b": 4.022, "c": 10.189, "beta": 91.82}, "sites": [["Ba", "4i", 0.2597, 0, 0.7712], ["Y", "2a", 0, 0, 0], ["Cu", "2d", 0, 0.5, 0.5], ["Cu", "4i", 0.114, 0, 0.4717], ["Cu", "4i", 0.4697, 0, 0.2486], ["S", "4i", 0.0633, 0, 0.2559], ["S", "4i", 0.3498, 0, 0.427], ["S", "4i", 0.3708, 0, 0.0586]], "relaxed_in": "r²SCAN", "starting_structure": "a guess, made by putting other elements into another crystal's structure, and relaxing or resizing it with learned potentials"}, "ground_state": {"method": "r²SCAN", "program": "dft", "energy_above_hull_meV_per_atom": 5, "magnetic_order": "none"}, "notes_on_the_results": {"notes": ["Every transition is moved up by 0.78 eV, which makes the least direct gap 2.07 eV, as in HSE06. The band gap in HSE06 is 1.83 eV, and without phonons nothing is absorbed between the two.", "The transition across r²SCAN's least direct gap, at a point near k = (0.84, 0, −0.02), is weak: its Kane energy 2|p|²/m is 0.01 eV, as a mean over polarisations. The first transition at that point whose mean Kane energy is 1 eV or more lies 1.96 eV higher.", "Direct absorption that is under 1 per μm, but can still matter in a thick piece, begins at the least direct gap of 2.07 eV.", "Some polarisation reaches 1 per μm at 2.30 eV, and at 2.58 eV all of them do, a spread of 0.28 eV. The first polarisation lies at 41° from a and the last along b, 90° apart.", "Up to 9 eV, the mean ε₂, smoothed, has peaks of 9.0 at 4.1 eV and 7.6 at 7.8 eV.", "Light of 589 nm lies above the direct gap, so the index there is the real part of a complex one, which we haven't tested and which can change fast with the wavelength. The mean index rises by 0.2503 from 656 to 486 nm, for an Abbe number of 7.3, which doesn't count, since the crystal absorbs at or near those wavelengths.", "Sunlight (AM1.5G) offers 18.7 mA/cm² above the band gap of 1.83 eV, of which a film 500 nm thick on a mirror, with no reflection at its front, absorbs 8.2 by direct transitions. With only the radiative loss of a perfect absorber with that gap, a film's efficiency would be 11.4%."]}, "run_times": {"this_property": ["HSE06 single point with band energies (14 atoms, 60 k-points, bands at 4 k-points): 43 s on 16 vCPUs (AMD EPYC).", "r²SCAN single point with independent-particle optics, 2 runs (14 atoms, 81 k-points): 33 s (1 k-point for the optics, 35 empty bands) and 12 min (70 empty bands) on 4 vCPUs (AMD EPYC).", "Together these used 63 vCPU-minutes."]}}